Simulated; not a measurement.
{"formula": "SrO", "space_group": "Fm-3m", "property": "the optical frequencies, with the atoms that move in each", "method": {"name": "lattice dynamics at Γ, starting from the crystal as relaxed in revPBE", "program": "our DFT code", "run_in": "revPBE", "as_run": ["Our DFT code calculated the vibrations at Γ by perturbation theory in revPBE, for the relaxed crystal."], "in_general": "The harmonic frequencies at the zone centre of the primitive cell are calculated in the ground state's own method and magnetic order, for a metal or an insulator. They leave out the longitudinal shift, anharmonicity and the rest of the zone, so they can't show that a crystal is stable. Against 15 or more crystals' measurements, r²SCAN's and HSE06's highest frequency was typically 2 or 3% off, more if soft. Our DFT code gives the force constants, or VASP the forces on displaced atoms, from which our own scripts take them. The scripts impose the crystal's symmetry and the acoustic sum rule, and find the modes."}, "notes": ["Our DFT code calculated the vibrations at Γ by perturbation theory in revPBE, for the relaxed crystal."], "structure": {"cell": {"a": 5.24}, "sites": [["Sr", "4a", 0, 0, 0], ["O", "4b", 0.5, 0.5, 0.5]], "relaxed_in": "revPBE", "starting_structure": "a measured one from the Crystallography Open Database"}, "values": {"lowest_optical_vibration_at_Γ_in_cm⁻¹": 177, "highest_vibration_at_Γ_without_the_longitudinal_shift_in_cm⁻¹": 177}, "notes_on_the_results": {"notes": ["Optical vibrations at Γ in cm⁻¹: 177 (×3). Its kinetic energy is 85% O and 15% Sr. In a polar crystal these are the transverse frequencies.", "Each element's frequency in cm⁻¹, if one of its atoms moved in every primitive cell, all in step, with the other atoms held, as a root mean square over sites and directions: Sr 70 and O 163. That leaves out the forces between an atom and its own copies, the nearest 3.7 Å away, so an atom that moved alone could be far faster. The root mean square of all the frequencies at Γ, with the three acoustic ones as zero, is 125 cm⁻¹."]}, "run_times": {"this_calculation": ["Our DFT code, revPBE DFPT Γ-point phonons with their ground state (2 atoms, 6×6×6 k-mesh): 2 s on 4 vCPUs (Intel Xeon)."]}}